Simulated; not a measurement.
{"material": "amorphous SiO₂/largely crystalline HfO₂ with an oxide layer of 75% Sn and 25% Ti", "family": "dipole layers between amorphous silica and largely crystalline hafnia", "design": {"dopant": "Ti", "codopant": "Sn", "share": 75}, "added_cations_1e14_per_cm2": {"Sn": 5.44, "Ti": 1.81}, "method": "Learned potentials made this structure. NEP89 quenched the two films, and PET-MAD relaxed them, and then, with every mass set to 25 u, melted the middle of the stack at 5000 K, held it at 3200 K for 4.5 ps, cooled it to 1400 K in 9 ps and then to 100 K, and relaxed it. r²SCAN at 500 eV (PAW, Γ point, dipole correction) then relaxed it for up to 12 steps, towards 0.12 eV/Å. Atoms tagged 0 stayed where the potentials put them, and those tagged 2 moved as one body. The undoped stacks' and crystalline oxides' values were calculated beforehand in the DFT code, with the same PAW files. A threshold shift is the vacuum step of a blank, which is the same stack with a layer of HfO₂, less this stack's.", "check_against_measurements": "This method missed its check: for six elements, differences between mean shifts were 0.32 V off, where 0.25 was allowed and predicting no change gives 0.44. That supports a large change's direction, and not its size. The other quantities are unchecked. No measured shift was compared for Sn. Measured with Ti alone, in other stacks: about +0.25 V for 1 nm of its oxide (Maeng et al., Applied Physics Letters 96, 082905, 2010).", "limits": "There is no silicon channel, gate metal or fixed charge, and the layer was put at the interface by hand. The potentials have no explicit long-range electrostatics. PET-MAD's energies favour large dipoles more than r²SCAN's do, so it probably exaggerates differences between layers. The slab's free faces can set its gap. The melt's height is fixed by an assumed volume for each oxide, which the added thickness mostly repeats.", "note": "This is one small glass. Its step scatters from glass to glass by 0.6 to 1.2 V, depending on the layer, so only the mean of many is a prediction. A state's shares are as the DFT code divides it among the atoms, and another division would give other shares.", "zero_of_the_shifts": "The blank only adds HfO₂ to HfO₂, which should shift nothing, yet its vacuum step lies 0.26 ± 0.05 V from that of the stack with no layer, for an unknown cause. So the zero of these shifts is unsure by about that much, and those from the blank were mostly more negative than the measured ones. This layer's mean shift is negative from the blank and positive from the stack with no layer, so the calculation doesn't show which way it moves a threshold.", "threshold_shift_of_all_cells_V": {"mean": -0.177, "standard_error": 0.064, "cells": 120, "mean_from_the_stack_with_no_layer": 0.059}, "r2SCAN": {"vacuum_step_hafnia_less_silica_eV": -0.761, "slab_gap_eV": 2.582, "highest_filled_state_shares": {"O": 0.95, "Si": 0.0, "Hf": 0.04, "Sn": 0.0, "Ti": 0.0}, "lowest_empty_state_shares": {"O": 0.54, "Si": 0.05, "Hf": 0.01, "Sn": 0.33, "Ti": 0.07}, "threshold_shift_V": -1.068, "largest_force_left_eV_per_angstrom": 0.102, "dopants": {"Sn": {"effective_coordination_number": 4.4, "oxygen_bond_angstrom": 1.991, "share_of_its_oxygens_on_Si": 0.48, "share_of_its_oxygens_on_Hf": 0.24}, "Ti": {"effective_coordination_number": 4.95, "oxygen_bond_angstrom": 1.938, "share_of_its_oxygens_on_Si": 0.0, "share_of_its_oxygens_on_Hf": 0.7}}, "Si_O_Si_bridges": 43, "oxygens_on_one_Si": 10, "O_O_bonds": 0}, "structure_from_the_learned_potentials": {"cell_angstrom": [10.5, 10.5, 29.0], "elements": "O O Si O O Si O O O O Si Si O Si O O Si Si Si O Si O O O Si Si O O O O Si Si O O O O Si O O O O O Si O Si Si O Si O O O O Si O O O O O O O O Si O Si Si Si O O Si O O O O O Hf O O O O O O Hf Hf Hf Hf O Hf Hf O O O O O O O Hf O Hf O O O O O O Hf O Hf Hf O O Hf O Hf O O O O O Hf Hf Hf O O Hf O O O Hf O O O Hf Hf O O Hf O O O O Hf Hf O O O O Sn O Ti O O O Sn O O O Sn O Ti O O O Sn Sn O O Sn O", "tags": "100111001101111001110010100101000110100000010100001100010110011111110101211221212111122111112222212112211222112221221111111122221112212212112222111111111111111111111111", "positions_angstrom": [[8.673, 3.391, 9.518], [4.109, 6.675, 7.316], [1.584, 4.051, 7.839], [9.004, 0.385, 14.538], [6.609, 5.072, 11.122], [1.015, 2.182, 12.328], [2.352, 7.379, 5.563], [8.678, 5.124, 7.456], [5.519, 1.335, 10.054], [0.058, 9.241, 9.943], [1.629, 8.667, 6.283], [10.02, 6.554, 11.039], [8.704, 7.517, 10.854], [1.082, 8.104, 9.36], [3.032, 0.739, 10.4], [1.655, 8.47, 7.909], [7.398, 9.168, 8.372], [3.89, 8.324, 10.638], [9.107, 9.103, 10.687], [2.183, 5.626, 11.789], [3.836, 0.393, 6.141], [2.869, 3.189, 7.371], [5.068, 5.69, 16.316], [0.127, 3.354, 7.675], [2.56, 4.364, 10.875], [7.943, 5.652, 6.092], [7.91, 9.407, 5.272], [1.805, 3.366, 17.918], [6.96, 10.434, 7.452], [2.437, 7.896, 10.167], [5.672, 6.67, 7.736], [6.789, 10.482, 5.831], [5.194, 10.15, 5.591], [1.521, 0.639, 12.494], [9.603, 4.297, 18.314], [5.534, 3.272, 6.497], [8.245, 9.963, 13.431], [0.074, 8.82, 5.795], [6.182, 8.06, 8.431], [6.534, 6.389, 6.404], [7.602, 4.289, 5.22], [2.514, 9.981, 5.889], [3.943, 3.288, 6.142], [4.575, 9.399, 9.637], [9.007, 8.393, 5.998], [3.004, 0.214, 11.977], [3.984, 0.674, 7.746], [2.973, 6.073, 6.31], [8.116, 2.613, 7.123], [3.692, 1.853, 5.387], [10.353, 2.321, 11.193], [1.751, 4.246, 9.467], [9.042, 3.619, 7.971], [3.614, 4.779, 5.488], [7.008, 1.477, 5.187], [4.832, 7.002, 10.696], [8.846, 6.849, 5.445], [2.27, 3.063, 11.817], [4.081, 0.97, 12.946], [8.65, 8.45, 7.596], [5.913, 5.393, 8.704], [4.281, 0.47, 9.361], [8.116, 3.212, 12.152], [9.259, 3.481, 10.999], [6.891, 4.293, 12.501], [5.334, 5.503, 10.247], [9.736, 4.99, 11.304], [4.137, 4.443, 10.471], [7.038, 2.917, 5.957], [7.894, 9.718, 9.796], [1.665, 5.462, 7.061], [0.349, 2.802, 13.689], [0.478, 6.004, 23.807], [10.362, 2.689, 16.348], [2.633, 4.106, 19.67], [8.119, 7.745, 21.798], [5.398, 0.75, 21.993], [3.841, 1.064, 17.978], [8.163, 2.493, 23.753], [3.975, 9.456, 19.811], [0.473, 2.504, 23.812], [5.314, 9.505, 18.218], [2.602, 7.733, 19.635], [0.019, 6.173, 18.315], [4.146, 1.118, 15.945], [0.471, 9.506, 23.813], [6.871, 4.244, 23.38], [7.789, 7.725, 19.662], [9.239, 9.486, 20.2], [6.369, 0.756, 18.188], [5.28, 2.656, 16.345], [6.762, 9.48, 19.858], [8.119, 4.242, 21.795], [8.163, 9.49, 23.758], [5.398, 4.249, 21.99], [1.621, 7.755, 23.384], [0.148, 0.752, 21.996], [2.595, 0.754, 19.652], [2.869, 7.761, 21.797], [4.015, 2.434, 20.126], [9.198, 0.697, 18.224], [8.119, 0.741, 21.8], [5.398, 7.752, 21.992], [9.253, 2.489, 20.139], [5.334, 2.587, 18.43], [0.146, 7.754, 21.997], [4.283, 2.5, 22.279], [6.869, 7.745, 23.383], [0.134, 7.21, 12.393], [7.165, 5.42, 13.612], [1.619, 0.754, 23.387], [8.168, 5.989, 23.753], [9.534, 2.499, 22.281], [6.792, 2.61, 19.853], [5.722, 2.498, 23.807], [2.914, 9.506, 23.757], [7.863, 5.974, 16.108], [1.507, 5.867, 19.679], [8.046, 4.279, 19.661], [0.001, 9.516, 18.65], [0.031, 2.349, 18.486], [6.245, 7.676, 18.202], [4.085, 6.194, 20.136], [7.802, 0.751, 19.683], [2.87, 4.252, 21.794], [2.919, 6.004, 23.748], [2.916, 2.507, 23.756], [9.536, 5.998, 22.281], [9.254, 6.061, 20.129], [1.422, 2.43, 20.077], [6.704, 5.908, 19.849], [9.532, 9.501, 22.284], [6.868, 0.744, 23.384], [9.197, 7.811, 18.176], [5.726, 5.998, 23.804], [4.286, 6.001, 22.275], [3.739, 7.304, 17.91], [0.148, 4.249, 21.996], [10.277, 5.646, 14.522], [1.473, 9.495, 20.081], [1.624, 4.252, 23.382], [4.282, 9.502, 22.283], [5.721, 9.497, 23.811], [2.869, 0.758, 21.801], [9.153, 9.887, 12.083], [7.655, 3.285, 15.191], [1.61, 3.614, 15.921], [1.192, 7.928, 18.14], [6.666, 4.618, 16.076], [0.3, 6.7, 9.613], [2.464, 1.893, 15.435], [1.37, 5.615, 16.814], [3.166, 6.421, 16.135], [2.496, 7.523, 14.643], [6.74, 4.291, 17.911], [6.854, 0.197, 13.012], [8.586, 6.613, 14.374], [3.535, 9.162, 12.006], [5.261, 6.021, 18.584], [2.604, 4.839, 14.689], [5.705, 3.259, 12.863], [4.793, 9.767, 16.31], [9.252, 2.296, 14.785], [1.47, 6.209, 13.545], [8.04, 8.466, 14.054], [4.216, 4.374, 18.436], [5.752, 1.478, 12.034], [1.19, 0.621, 18.17]]}, "structure_after_r2SCAN": {"cell_angstrom": [10.5, 10.5, 29.0], "elements": "O O Si O O Si O O O O Si Si O Si O O Si Si Si O Si O O O Si Si O O O O Si Si O O O O Si O O O O O Si O Si Si O Si O O O O Si O O O O O O O O Si O Si Si Si O O Si O O O O O Hf O O O O O O Hf Hf Hf Hf O Hf Hf O O O O O O O Hf O Hf O O O O O O Hf O Hf Hf O O Hf O Hf O O O O O Hf Hf Hf O O Hf O O O Hf O O O Hf Hf O O Hf O O O O Hf Hf O O O O Sn O Ti O O O Sn O O O Sn O Ti O O O Sn Sn O O Sn O", "tags": "100111001101111001110010100101000110100000010100001100010110011111110101211221212111122111112222212112211222112221221111111122221112212212112222111111111111111111111111", "positions_angstrom": [[8.652, 3.384, 9.509], [4.109, 6.675, 7.316], [1.584, 4.051, 7.839], [8.982, 0.243, 14.494], [6.604, 4.978, 11.125], [1.017, 2.09, 12.239], [2.352, 7.379, 5.563], [8.678, 5.124, 7.456], [5.517, 1.109, 10.032], [0.067, 9.135, 9.937], [1.629, 8.667, 6.283], [10.016, 6.48, 10.942], [8.682, 7.429, 10.825], [1.049, 7.983, 9.308], [3.0, 0.649, 10.374], [1.655, 8.47, 7.909], [7.398, 9.168, 8.372], [3.796, 8.162, 10.577], [9.112, 9.01, 10.675], [2.299, 5.508, 11.781], [3.836, 0.393, 6.141], [2.869, 3.189, 7.371], [5.044, 5.507, 16.157], [0.127, 3.354, 7.675], [2.605, 4.265, 10.842], [7.943, 5.652, 6.092], [7.91, 9.407, 5.272], [1.859, 3.192, 17.716], [6.96, 10.434, 7.452], [2.395, 7.616, 10.078], [5.672, 6.67, 7.736], [6.789, 10.482, 5.831], [5.194, 10.15, 5.591], [1.478, 0.541, 12.441], [9.633, 4.129, 18.135], [5.534, 3.272, 6.497], [8.231, 9.806, 13.404], [0.074, 8.82, 5.795], [6.182, 8.06, 8.431], [6.534, 6.389, 6.404], [7.602, 4.289, 5.22], [2.514, 9.981, 5.889], [3.943, 3.288, 6.142], [4.399, 9.245, 9.533], [9.007, 8.393, 5.998], [2.943, 0.079, 11.929], [3.984, 0.674, 7.746], [2.973, 6.073, 6.31], [8.116, 2.613, 7.123], [3.692, 1.853, 5.387], [10.354, 2.247, 11.107], [1.755, 4.218, 9.458], [9.042, 3.619, 7.971], [3.614, 4.779, 5.488], [7.008, 1.477, 5.187], [4.819, 6.909, 10.698], [8.846, 6.849, 5.445], [2.292, 2.938, 11.74], [4.062, 0.768, 12.91], [8.65, 8.45, 7.596], [5.913, 5.393, 8.704], [4.229, 0.341, 9.332], [8.153, 3.154, 12.151], [9.27, 3.428, 10.98], [6.855, 4.144, 12.479], [5.339, 5.421, 10.24], [9.782, 4.925, 11.286], [4.173, 4.317, 10.402], [7.038, 2.917, 5.957], [7.911, 9.682, 9.801], [1.665, 5.462, 7.061], [0.34, 2.727, 13.585], [0.512, 5.844, 23.597], [10.385, 2.54, 16.188], [2.646, 3.938, 19.476], [8.152, 7.586, 21.588], [5.432, 0.59, 21.784], [3.88, 0.893, 17.765], [8.197, 2.334, 23.543], [3.997, 9.304, 19.589], [0.507, 2.344, 23.602], [5.345, 9.368, 17.998], [2.621, 7.582, 19.44], [0.025, 6.015, 18.136], [4.18, 0.972, 15.736], [0.505, 9.347, 23.604], [6.904, 4.085, 23.17], [7.811, 7.573, 19.45], [9.26, 9.324, 19.983], [6.415, 0.619, 17.969], [5.28, 2.546, 16.142], [6.781, 9.331, 19.632], [8.152, 4.083, 21.585], [8.197, 9.331, 23.549], [5.432, 4.09, 21.78], [1.654, 7.596, 23.174], [0.182, 0.592, 21.786], [2.628, 0.584, 19.449], [2.902, 7.601, 21.588], [4.036, 2.254, 19.918], [9.233, 0.545, 18.017], [8.152, 0.582, 21.59], [5.432, 7.593, 21.782], [9.278, 2.319, 19.933], [5.356, 2.418, 18.264], [0.18, 7.595, 21.788], [4.316, 2.341, 22.069], [6.903, 7.586, 23.173], [0.289, 7.196, 12.162], [7.008, 5.252, 13.644], [1.652, 0.595, 23.178], [8.202, 5.83, 23.543], [9.568, 2.34, 22.072], [6.809, 2.443, 19.684], [5.756, 2.338, 23.597], [2.948, 9.346, 23.548], [7.842, 5.728, 16.104], [1.546, 5.702, 19.469], [8.071, 4.107, 19.464], [0.036, 9.358, 18.446], [0.064, 2.18, 18.298], [6.26, 7.526, 17.997], [4.133, 6.079, 19.929], [7.836, 0.594, 19.478], [2.903, 4.093, 21.584], [2.953, 5.845, 23.538], [2.95, 2.348, 23.546], [9.57, 5.839, 22.071], [9.28, 5.913, 19.916], [1.445, 2.27, 19.883], [6.739, 5.742, 19.623], [9.566, 9.342, 22.075], [6.901, 0.585, 23.175], [9.209, 7.653, 17.956], [5.759, 5.839, 23.594], [4.32, 5.842, 22.066], [3.753, 7.164, 17.709], [0.182, 4.09, 21.786], [10.187, 5.604, 14.311], [1.489, 9.338, 19.884], [1.657, 4.093, 23.172], [4.315, 9.342, 22.073], [5.754, 9.338, 23.601], [2.903, 0.599, 21.591], [9.163, 9.771, 12.079], [7.624, 3.083, 15.01], [1.637, 3.452, 15.735], [1.212, 7.761, 17.948], [6.583, 4.369, 15.922], [0.193, 6.608, 9.456], [2.494, 1.753, 15.222], [1.353, 5.447, 16.622], [3.151, 6.265, 15.979], [2.466, 7.422, 14.546], [6.746, 4.062, 17.73], [6.827, 0.015, 12.972], [8.442, 6.453, 14.402], [3.396, 9.01, 11.921], [5.272, 5.88, 18.392], [2.587, 4.724, 14.516], [5.683, 3.066, 12.751], [4.857, 9.631, 16.08], [9.249, 2.153, 14.659], [1.433, 6.148, 13.429], [8.02, 8.315, 14.018], [4.248, 4.215, 18.278], [5.726, 1.272, 11.992], [1.231, 0.459, 17.969]]}, "run_times": ["melt and quench of 2 cells with the learned potential PET-MAD, 64 runs (168 atoms): 2,033 to 5,583 s each on 4 vCPUs (AMD EPYC, Intel Xeon).", "r²SCAN relaxation, 127 runs (168 atoms): 109 to 1,089 s each on 16 vCPUs (AMD EPYC, Intel Xeon).", "HSE06 single point, 3 runs (168 atoms): 490 to 1,494 s each on 16 vCPUs (AMD EPYC, Intel Xeon)."]}